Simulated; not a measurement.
{"formula": "Sc10Sb3As3", "space_group": "P-62m", "property": "Bader charges", "method": {"name": "r²SCAN, with Bader's analysis of the density", "program": "our DFT code", "known_error": "In our tests on over 100 crystals, our DFT code's and VASP's mean charges of an element differed by 0.01 e in the median, and by about 0.3 e at most, in perchlorates, where our DFT code's match a calculation with all the electrons."}, "notes": ["A Bader charge is not an oxidation state: in a salt it's usually smaller, and in an alloy it also counts how the atoms share the space.", "Our own script averages the atoms' charges, and gives any maximum of the density on a bond between two like atoms of a non-metal or metalloid to those atoms.", "Electrons between the atoms, as in an electride, count as an atom's unless the density has a maximum there.", "The values leave out spin–orbit coupling.", "The remaining notes are on the crystal's structure and ground state.", "r²SCAN can give a metal moments that are too large, or that the real one lacks, and can choose the wrong order."], "caution": "The crystal's structure or ground state is in some doubt; see the notes after the results.", "structure": {"cell": {"a": 8.216, "c": 5.798}, "sites": [["Sc", "3f", 0.2469, 0, 0], ["Sc", "3g", 0.7529, 0, 0.5], ["Sc", "4h", "1/3", "2/3", 0.2579], ["Sb", "3f", 0.6106, 0, 0], ["As", "3g", 0.3803, 0, 0.5]], "relaxed_in": "r²SCAN", "starting_structure": "a calculated one from the Alexandria database"}, "values": {"mean_charges_e": {"Sc": 1.27, "Sb": -2.15, "As": -2.08}, "mean_basin_volumes_Å3": {"Sc": 13.8, "Sb": 35.6, "As": 31.2}}, "ground_state": {"method": "r²SCAN", "program": "our DFT code", "energy_above_hull_meV_per_atom": 71, "magnetic_order": "ferromagnetic", "kind_of_order_is_decided_in_this_method": false}, "notes_on_the_results": {"notes": ["The remaining notes are on the crystal's structure and ground state.", "The magnetic order is undecided, since the lowest states are too close to rank with confidence."]}, "run_times": {"this_property": ["Our DFT code, r²SCAN single point with Bader charges (16 atoms, 324 k-points, spin-polarised): 82 s on 16 vCPUs (AMD EPYC)."]}}